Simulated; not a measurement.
{"formula": "TlBa2Ca3Cu4O11", "space_group": "Pmm2", "property": "orbital make-up of the electronic states", "method": {"name": "r²SCAN, with Löwdin's projections of the states", "program": "our DFT code", "known_error": "In our tests on 61 crystals, our DFT code and VASP agreed within 0.05 eV on a centre and 1 point on a share nine times in ten, but another choice of orbitals often changes a share by 10 to 60% of itself, and typically moves a centre by 0.1 eV, or by 0.3 for an early metal's d and 0.7 for a metal's p."}, "notes": ["Our DFT code projects the states on free atoms' orbitals, made orthogonal by Löwdin's method, and our own script averages over energy, so counts and shares are approximate.", "A shell's centre is the mean energy of the middle 80% of its filled states, over all its element's atoms, and its marks are the means around their 10% and 90% points. Its count includes its share of the bonds, so a formally empty shell has one too.", "What a shell has below the lowest energy that is counted, as in the 2s bands of N, O and F, is left out, so its count can be short.", "Energies are from the Fermi level, and states are counted down to −12 eV, or −17 for Tl 6s and Ba 5p. A shell may have gaps between its marks, so its centre is a mean and needn't be a level. Weight in a distant band can pull a mark far out, and the centre too.", "Densities of states are of both spins, and are converged to about 5%, except beside narrow peaks and in dips. Those at the Fermi level are averaged over about 0.1 eV, so beside a steep edge they take in its tail.", "The rest of the states lies in shells that aren't named, such as most elements' outer s, or in no orbital, as between the atoms. Most metals' empty p shells aren't projected on, so their neighbours' counts and shares take in part of that weight.", "The empty d shells of Ba and Ca are projected on for the shares, and not for the counts.", "The d shells of Ba and Ca are wide enough to take in part of the neighbours' states, so their weight at the Fermi level can be too high.", "These states are calculated without spin–orbit coupling, which would split Ba 5p and Tl 6p.", "The remaining notes are on the crystal's structure and ground state.", "r²SCAN binds monovalent Cu in oxides too weakly against divalent Cu and the metal, by about 0.1 eV for each Cu atom in our test against measurement. So it makes Cu₂O unstable against CuO and Cu, though the real one is stable.", "Without a U, r²SCAN can turn an insulating oxide or halide with moments into a metal.", "r²SCAN can give a metal moments that are too large, or that the real one lacks, and can choose the wrong order."], "values": {"filled_shells": {"Tl 6s": {"electrons_per_atom": 0.9, "centre_eV": -5.07, "lower_mark_eV": -6.2, "upper_mark_eV": -3.9}, "Tl 6p": {"electrons_per_atom": 0.8, "centre_eV": -2.32, "lower_mark_eV": -6.2, "upper_mark_eV": -1.1}, "Ba 5p": {"electrons_per_atom": 5.9, "centre_eV": -10.56, "lower_mark_eV": -11.1, "upper_mark_eV": -9.1}, "Cu 3d": {"electrons_per_atom": 9.2, "centre_eV": -2.81, "lower_mark_eV": -4.9, "upper_mark_eV": -1.0}, "O 2p": {"electrons_per_atom": 5.2, "centre_eV": -2.46, "lower_mark_eV": -5.3, "upper_mark_eV": -0.7}}, "states_at_the_fermi_level_per_eV_per_atom": 0.14, "mean_states_per_eV_per_atom_in_ranges_from_the_fermi_level": {"−1.5 to 0 eV": 1.0, "−0.3 to 0 eV": 0.24, "0 to 0.3 eV": 0.12, "0 to 1.5 eV": 0.1}, "shares_at_the_fermi_level_percent": {"O 2p": 53, "Cu 3d": 38, "the rest": 8}, "states_at_the_fermi_level_per_eV_per_atom_of_its_element": {"Tl 6s": 0.004, "Tl 6p": 0.006, "Ba 5d": 0.006, "Ca 3d": 0.004, "Cu 3d": 0.29, "O 2p": 0.15}}, "structure": {"cell": {"a": 3.812, "b": 19.091, "c": 3.819}, "sites": [["Tl", "1a", 0, 0, -0.0214], ["Ba", "2h", 0.5, 0.1386, 0.4186], ["Ca", "1d", 0.5, 0.5, 0.4192], ["Ca", "2h", 0.5, 0.3294, 0.4191], ["Cu", "2g", 0, 0.2464, 0.9186], ["Cu", "2g", 0, 0.4168, 0.9192], ["O", "1c", 0.5, 0, 0.3302], ["O", "2g", 0, 0.1097, 0.9066], ["O", "2g", 0, 0.2544, 0.4186], ["O", "2g", 0, 0.4178, 0.4192], ["O", "2h", 0.5, 0.2545, 0.9195], ["O", "2h", 0.5, 0.4179, 0.9192]], "relaxed_in": "r²SCAN", "starting_structure": "a calculated one from the Materials Project"}, "ground_state": {"method": "r²SCAN", "program": "our DFT code", "energy_above_hull_meV_per_atom": 16, "magnetic_order": "antiferromagnetic"}, "notes_on_the_results": {"notes": ["Within 1.5 eV of the Fermi level the density of states, per eV and atom and averaged over about 0.1 eV, is highest (1.47) at −1.25 eV. It stays above half of that from −2.33 to −0.43 eV, which reaches beyond those 1.5 eV. Within 1.5 eV of the Fermi level it is lowest (0.076) at +0.80 eV."]}, "run_times": {"this_property": ["Our DFT code, r²SCAN single point with density of states, 2 runs (42 atoms, 147 k-points, 576-point k-mesh for the density of states, spin-polarised): 12 to 15 min each on 16 vCPUs (Intel Xeon).", "Of these, the runs added for the analysis of the shells (methods run: r²SCAN) used 4.1 vCPU-hours.", "Of these, the runs added for the analysis of the Fermi level (methods run: r²SCAN) used 3.2 vCPU-hours.", "A calculation may also rest on runs that weren't added for it."]}}